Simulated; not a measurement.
{"formula": "La2Pt2In", "space_group": "P4/mbm", "property": "electric field gradients and quadrupole couplings", "method": {"name": "r²SCAN", "program": "dft", "known_error": "These runs use's own PAW data, which differ from the ground state's."}, "notes": ["The gradients are for atoms at rest. Vzz is the tensor's principal value of largest size. A coupling is the size of eQVzz/h, for the isotope's tabulated quadrupole moment Q (Stone, IAEA, INDC(NDS)-0833, 2021).", "Spin–orbit coupling is left out, which can move the gradients at and beside Pt and In. In our tests it moved some heavy elements' by next to nothing, and Bi's in Bi₂Se₃ by over half.", "We haven't compared a gradient at Pt with measurement, so the known error doesn't cover it."], "caution": "Some of these results are doubtful; see the notes after them.", "values": {"sites": {"La": {"Vzz_1e21_V_per_m2": -5.33, "asymmetry": 0.59, "isotope": "139La", "quadrupole_coupling_size_MHz": 26.6, "highest_NQR_line_MHz": 5.49}, "Pt": {"Vzz_1e21_V_per_m2": 28.7, "asymmetry": 0.51, "Vzz_axis": "along c"}, "In": {"Vzz_1e21_V_per_m2": 4.34, "asymmetry": 0.0, "isotope": "115In", "quadrupole_coupling_size_MHz": 80.9, "highest_NQR_line_MHz": 13.5}}}, "structure": {"cell": {"a": 7.94, "c": 3.931}, "sites": [["La", "4g", 0.1738, 0.6738, 0], ["Pt", "4h", 0.3698, 0.8698, 0.5], ["In", "2b", 0, 0, 0.5]], "relaxed_in": "r²SCAN", "starting_structure": "a calculated one from the Alexandria database"}, "ground_state": {"method": "r²SCAN", "program": "dft", "energy_above_hull_meV_per_atom": 10, "magnetic_order": "none"}, "notes_on_the_results": {"notes": ["By Löwdin's projections in the DFT code, Pt's d orbitals hold 9.03 electrons, and dxy + dx²−y² − (dxz + dyz)/2 − dz² is +0.02, with z along the axis of Vzz. These counts move charge from anions to cations, so they compare only between sites with like neighbours, and to about 0.03 electron. A positive imbalance makes Vzz more positive, but uneven p orbitals, which aren't counted, often outweigh it.", "The gradient at Pt is what is left of large parts that cancel.", "At La and In, a coarser mesh of k-points may change the gradient by up to a quarter, or by 0.04 × 10²¹ V/m² where it is small.", "The remaining notes are on the crystal's structure and ground state.", "Learned potentials relaxed some other structures of this formula and put them higher, and DFT didn't calculate them, so one may still be lower."]}, "run_times": {"this_property": ["r²SCAN single point with electric field gradients (10 atoms, 1,584 k-points): 78 s on 4 vCPUs (Intel Xeon).", "r²SCAN single point with electric field gradients on a coarser k-mesh as a check (10 atoms, 704 k-points): 30 s on 4 vCPUs (Intel Xeon).", "r²SCAN single point (10 atoms, 350 k-points): 32 s on 4 vCPUs (AMD EPYC).", "Together these used 9.3 vCPU-minutes."]}}